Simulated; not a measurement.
{"formula": "Cu2FeSbO6", "space_group": "P1", "property": "magnetic ordering temperature, exchange couplings and magnons", "method": {"name": "r²SCAN+U (U = 3 eV on Cu and 2.5 eV on Fe) fit to collinear orders' energies, with a classical Monte Carlo", "program": "The DFT code and UppASD 6.0.2", "known_error": "On oxides and fluorides with a U it was mostly too low, and came within a quarter of the measured ordering temperature for 7 of 9 in our first test but only 1 of 11 in a second, where it gave 0.1 to 2 times the measured one, and it was far too high for a ferromagnetic iodide."}, "notes": ["These values belong to the calculated collinear order, which may well not be the real one, and another order would have others.", "The couplings are from the energies of collinear orders, with the relaxed crystal held. 101 runs were made, in cells of up to 40 atoms. The k-meshes have 24 to 60 points.", "Without a U, this fit gave KCuF₃ five times its measured temperature, so with spins on Cu its temperatures may be far too high.", "The model leaves out anisotropy, which can hold a collinear order against a small gain.", "The Curie–Weiss temperature is much rougher than an ordering temperature, and can have the wrong sign where couplings compete.", "A coupling's neighbours are the number of such pairs that an atom of its first site has, on average.", "With a U the couplings and magnons may still be too strong. Classical spins order too low, which can hide that in the temperature.", "An element's sites are numbered as they come in the structure.", "The values leave out spin–orbit coupling.", "The remaining notes are on the crystal's structure and ground state.", "In our tests on ten oxides and oxychlorides of divalent Cu, the gap in r²SCAN with a U missed measured ones by 0.4 eV on average, and was from 1.0 too narrow to 0.4 too wide.", "r²SCAN+U can choose the wrong magnetic order, or give one to a crystal that really has none.", "Where Cu is beyond divalent, the gap and the moments can be false: r²SCAN with a U gave both to LaCuO₃, whose films are paramagnetic metals (Wang et al., arXiv:2504.07369, 2025).", "With a U, an order of the d orbitals can distort a crystal far more than it really does."], "caution": "Some of these results are doubtful; see the notes after them.", "structure": {"cell": {"a": 5.099, "b": 5.175, "c": 5.405, "alpha": 64.25, "beta": 62.3, "gamma": 60.76}, "sites": [["Cu", "1a", 0, 0, 0], ["Cu", "1a", 0.492, 0.4913, 0.5184], ["Fe", "1a", 0.2102, 0.2057, 0.3814], ["Sb", "1a", 0.6994, 0.6981, 0.9014], ["O", "1a", 0.0824, 0.8079, 0.6915], ["O", "1a", 0.3255, 0.5752, 0.2107], ["O", "1a", 0.4021, 0.0654, 0.7125], ["O", "1a", 0.6008, 0.9377, 0.1664], ["O", "1a", 0.7953, 0.4406, 0.6704], ["O", "1a", 0.9174, 0.3169, 0.1789]], "relaxed_in": "r²SCAN+U (U = 3 eV on Cu and 2.5 eV on Fe)", "starting_structure": "a calculated one from the Alexandria database"}, "values": {"neel_temperature_K": null, "mean_field_temperature_K": null, "curie_weiss_temperature_K": -62, "model_keeps_the_order": false, "magnon_bandwidth_meV": null, "mean_spins_with_what_they_induce_μB": {"Cu1": 1.0, "Cu2": 1.0, "Fe": 5.0}, "chief_couplings": [{"pair": "Cu1–Fe", "distance_Å": 2.85, "neighbours": 1, "spins": "parallel", "J_meV": 3.8}, {"pair": "Cu1–Fe", "distance_Å": 3.41, "neighbours": 1, "spins": "opposed", "J_meV": -12.4}, {"pair": "Cu1–Fe", "distance_Å": 3.41, "neighbours": 1, "spins": "opposed", "J_meV": -6.8}, {"pair": "Cu1–Fe", "distance_Å": 3.56, "neighbours": 1, "spins": "opposed", "J_meV": 1.7}, {"pair": "Cu1–Fe", "distance_Å": 5.79, "neighbours": 1, "spins": "parallel", "J_meV": -0.24}, {"pair": "Cu1–Fe", "distance_Å": 5.81, "neighbours": 1, "spins": "parallel", "J_meV": -0.07}, {"pair": "Cu1–Fe", "distance_Å": 5.84, "neighbours": 1, "spins": "parallel", "J_meV": 0.2}, {"pair": "Cu1–Fe", "distance_Å": 6.19, "neighbours": 1, "spins": "opposed", "J_meV": -2.6}, {"pair": "Cu2–Fe", "distance_Å": 2.97, "neighbours": 1, "spins": "opposed", "J_meV": 1.4}, {"pair": "Cu2–Fe", "distance_Å": 3.05, "neighbours": 1, "spins": "opposed", "J_meV": 4.7}, {"pair": "Cu2–Fe", "distance_Å": 3.11, "neighbours": 1, "spins": "opposed", "J_meV": -1.5}, {"pair": "Cu2–Fe", "distance_Å": 3.98, "neighbours": 1, "spins": "parallel", "J_meV": 0.06}, {"pair": "Cu2–Fe", "distance_Å": 5.92, "neighbours": 1, "spins": "parallel", "J_meV": -0.7}, {"pair": "Cu2–Fe", "distance_Å": 5.95, "neighbours": 1, "spins": "opposed", "J_meV": -0.6}, {"pair": "Cu2–Fe", "distance_Å": 6.06, "neighbours": 1, "spins": "parallel", "J_meV": -0.07}, {"pair": "Cu2–Fe", "distance_Å": 6.12, "neighbours": 1, "spins": "parallel", "J_meV": -0.23}, {"pair": "Cu2–Fe", "distance_Å": 6.42, "neighbours": 1, "spins": "parallel", "J_meV": -1.0}, {"pair": "Cu2–Fe", "distance_Å": 6.46, "neighbours": 1, "spins": "parallel", "J_meV": -0.9}, {"pair": "Cu1–Cu2", "distance_Å": 3.67, "neighbours": 1, "spins": "opposed", "J_meV": -2.0}, {"pair": "Cu1–Cu2", "distance_Å": 3.74, "neighbours": 1, "spins": "parallel", "J_meV": -0.7}, {"pair": "Cu1–Cu2", "distance_Å": 3.74, "neighbours": 1, "spins": "opposed", "J_meV": 0.7}, {"pair": "Cu1–Cu2", "distance_Å": 3.74, "neighbours": 1, "spins": "opposed", "J_meV": 0.17}, {"pair": "Cu1–Cu2", "distance_Å": 3.84, "neighbours": 1, "spins": "parallel", "J_meV": 0.8}, {"pair": "Cu1–Cu2", "distance_Å": 3.87, "neighbours": 1, "spins": "parallel", "J_meV": 0.48}, {"pair": "Cu1–Cu2", "distance_Å": 6.27, "neighbours": 1, "spins": "opposed", "J_meV": -0.5}, {"pair": "Cu1–Cu2", "distance_Å": 6.29, "neighbours": 1, "spins": "parallel", "J_meV": -0.06}, {"pair": "Fe–Fe", "distance_Å": 5.1, "neighbours": 2, "spins": "parallel", "J_meV": -0.9}, {"pair": "Fe–Fe", "distance_Å": 5.18, "neighbours": 2, "spins": "parallel", "J_meV": -0.7}, {"pair": "Fe–Fe", "distance_Å": 5.2, "neighbours": 2, "spins": "parallel", "J_meV": -0.8}, {"pair": "Fe–Fe", "distance_Å": 5.4, "neighbours": 2, "spins": "opposed", "J_meV": -0.9}, {"pair": "Fe–Fe", "distance_Å": 5.44, "neighbours": 2, "spins": "opposed", "J_meV": -1.3}, {"pair": "Fe–Fe", "distance_Å": 5.63, "neighbours": 2, "spins": "opposed", "J_meV": -1.0}, {"pair": "Fe–Fe", "distance_Å": 7.41, "neighbours": 2, "spins": "opposed", "J_meV": 0.06}, {"pair": "Cu1–Cu1", "distance_Å": 5.18, "neighbours": 2, "spins": "parallel", "J_meV": 0.06}, {"pair": "Cu1–Cu1", "distance_Å": 5.44, "neighbours": 2, "spins": "opposed", "J_meV": -0.44}, {"pair": "Cu2–Cu2", "distance_Å": 5.2, "neighbours": 2, "spins": "parallel", "J_meV": 0.11}, {"pair": "Cu2–Cu2", "distance_Å": 5.4, "neighbours": 2, "spins": "opposed", "J_meV": -0.39}]}, "ground_state": {"method": "r²SCAN+U", "program": "dft", "energy_above_hull_meV_per_atom": 73, "magnetic_order": "antiferromagnetic"}, "notes_on_the_results": {"notes": ["They are fitted to E = −Σ J e·e over pairs of unit vectors, so a positive J favours parallel spins. There are 53 couplings, out to 7.4 Å, which take in those of longer bonds. Of the couplings, 16 are too small to tell from none, and taken as none. The fit has no separate term for 14 bonds within that reach, the shortest at 5.88 Å, so their couplings are either missing or taken in by others. The fit misses the energies by 0.05 meV per spin, where those energies span 23 meV per spin. One of the orders lies 5.9 meV per spin below the calculated order.", "All of one atom's couplings add up to: Cu1 +26.9, Cu2 −3.72, Fe +18.7 meV. In such a sum each counts as positive where it favours this order. In the model, parallel spins lie 15 meV per spin above this order, with the structure held.", "Cooled in UppASD, the model ends in another collinear order, 5.8 meV per spin below this order. That gain is 45.4% of the cooled state's energy. In that state the Cu2–Fe pairs at 3.05 Å that are opposed in this order have a mean cosine of +1.00, and the Cu1–Fe pairs at 6.19 Å that are opposed in this order have a mean cosine of +1.00.", "In a classical Monte Carlo (UppASD) the cooled state orders at 62 K, against 108 K in mean field. Since that state isn't the collinear order that was calculated, neither of its temperatures is given as a value.", "With the same couplings, quantum spins that all had one S would have mean-field and Curie–Weiss temperatures (S + 1)/S times as large as these classical ones. But the model's moments differ in size, and if the real spins do too, no such factor holds.", "The remaining notes are on the crystal's structure and ground state.", "The crystal's relaxation began in space group R3 with 10 atoms in the primitive cell, and didn't keep that symmetry."]}, "run_times": {"this_property": ["r²SCAN+U single point, 101 runs (spin-polarised): from 14 s (20 atoms, 60 k-points) to 45 s (40 atoms, 24 k-points) on 16 vCPUs (AMD EPYC), summing to 49 min.", "UppASD, classical Heisenberg Monte Carlo temperature scan with the model's ground state (6 spins and 74 couplings per cell, supercells of some thousands of spins): 30 s on 16 vCPUs (Intel Xeon).", "Together these used 13 vCPU-hours."]}}